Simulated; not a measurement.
{"formula": "Sc3In", "space_group": "P6_3/mmc", "property": "relaxed structure and ground state", "method": {"name": "r²SCAN+D4", "program": "dft", "in_general": "The crystal is relaxed with density functional theory in a plane-wave PAW code, using r²SCAN+D4, with spin. That is r²SCAN, a meta-GGA functional, with the D4 correction for dispersion forces. DFT starts from a learned potential's guess (PET-MAD or PET-OMat) where that lies near the starting structure, and from the starting structure too where the guess goes far. A few collinear magnetic orders are tried wherever a moment survives, and the relaxation keeps the starting symmetry unless such an order lowers it. All this is at 0 K, for perfectly ordered crystals, without zero-point energy, spin–orbit coupling or a Hubbard U. D4 adds an attraction between pairs of atoms, whose strength goes by their elements, their numbers of neighbours and their estimated charges, and a term for triples. For many elements the pairs' strength can change abruptly with the number of neighbours, which put steps of up to 40 meV per atom in the energies of their measured crystals as we scaled the cells. Such steps turned up with Be, Na, Mg, K, Ca, Cr, Mn, Fe, Co, Ni, Rb, Sr, Tc, Ru, Pd, In, Sn, Cs, Ba, Eu, Re, Os, Tl and Pb, though seldom with some of them. Smaller ones, of up to about 7 meV per atom, also turned up with some of the other elements, most often Mo and W."}, "notes": ["The dispersion term of r²SCAN+D4 can change abruptly with an atom's number of neighbours. As we scaled measured crystals' cells, this put steps of up to 8 meV per atom in the energies of some with In. We didn't check this crystal or its elements' references for such a step. One could make its cell and energy wrong."], "values": {"volume_Å3_per_atom": 22.91, "density_g_per_cm3": 4.52, "formation_energy_eV_per_atom": -0.389, "band_gap_eV": 0.0, "magnetic_order": "ferromagnetic", "net_spin_moment_μB_per_formula_unit": 1.88, "largest_atomic_spin_moment_μB": 0.46}, "structure": {"cell": {"a": 6.381, "c": 5.198}, "sites": [["Sc", "6h", 0.8307, 0.6614, 0.25], ["In", "2c", "1/3", "2/3", 0.25]], "relaxed_in": "r²SCAN+D4", "starting_structure": "a measured one from the Crystallography Open Database", "before_relaxation": {"space_group": "P6_3/mmc", "cell": {"a": 6.421, "c": 5.183}, "sites": [["Sc", "6h", 0.833, 0.666, 0.25], ["In", "2c", "1/3", "2/3", 0.25]]}}, "measured": ["Measured at an unlisted temperature: a = 6.421 Å and c = 5.183 Å (Compton and Matthias, Acta Crystallographica 15, 94, 1962; COD 2310365). The relaxed volume is 1.0% smaller. In the measured cell, the relaxed fractional coordinates put every atom within 0.03 Å of its measured place."], "notes_on_the_results": {"notes": ["Relaxed Sc₃In: space group P6_3/mmc, 8 atoms in the primitive cell, 22.91 Å³ per atom, 4.52 g/cm³", "Neighbours: Sc has 8 Sc (2 at 3.14, 4 at 3.20 and 2 at 3.24 Å) and 4 In (2 at 3.17 and 2 at 3.19 Å) [anticuboctahedron]. In has 12 Sc (6 at 3.17 and 6 at 3.19 Å) [anticuboctahedron].", "Formation energy: −0.389 eV per atom, from hcp Sc (space group P6_3/mmc, ferromagnetic in r²SCAN+D4, unlike the real metal; the moments lower it by about 40 meV per atom) and fcc In (space group Fm-3m, not its usual form).", "Magnetism: ferromagnetic, with a net moment of 1.88 μB per formula unit (μ₀M = 0.239 T). The moments within atomic spheres, whose radii are about 0.4 of each atom's shortest bond and so grow with it, are Sc 0.46, In −0.09 μB.", "This is the lowest state found from ten collinear starts. On the structure relaxed from parallel spins, rougher runs with fewer k-points give the states these energies in meV per Sc, by the share of Sc–Sc pairs that are opposed: parallel, 0; 1/3 at 3.20 Å and 1/3 at 4.49 Å, +13.0; half at 3.20 Å and half at 4.49 Å (0.3 μB on Sc), +19.9; none at 3.20 Å and half at 4.49 Å (0.3 μB on only 2/3 of the Sc), +25. With each relaxed and with the full k-points, the best other state lies 12.1 meV per Sc higher. The list leaves out further states, from +30 up.", "Band gap (r²SCAN+D4): none, so it is a metal. The density of states at the Fermi level, averaged over about 0.1 eV, is 0.76 per eV per atom. Its spin polarisation is 80%, in favour of the majority spin."]}, "run_times": {"this_calculation": ["r²SCAN+D4 single point, 7 runs (8 atoms): from 6 s (252 k-points, light settings) to 69 s (252 k-points, spin-polarised, light settings) on 4 vCPUs (AMD EPYC), summing to 2.3 min.", "r²SCAN+D4 single point, 6 runs (16 atoms, spin-polarised): from 7 s (126 k-points, light settings) to 36 s (320 k-points) on 16 vCPUs, summing to 2.2 min.", "r²SCAN+D4 relaxation, 3 runs (spin-polarised, 5 steps): from 13 s to 22 s (both of those: 16 atoms, 108 k-points) on 16 vCPUs (AMD EPYC), summing to 53 s.", "r²SCAN+D4 single point (8 atoms, 252 k-points, spin-polarised, light settings): 32 s on 4 vCPUs (AMD EPYC).", "r²SCAN+D4 single point (16 atoms, 126 k-points, spin-polarised, light settings): 29 s on 16 vCPUs (AMD EPYC).", "r²SCAN+D4 single point with band energies (8 atoms, 640 k-points, bands at 136 k-points, spin-polarised): 31 s on 16 vCPUs (Intel Xeon).", "Together these used 77 vCPU-minutes."]}}